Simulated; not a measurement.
{"formula": "EuY3(PO4)4", "space_group": "Cm", "property": "magnetic ground state among collinear orders", "method": {"name": "r²SCAN", "program": "dft", "known_error": "On compounds whose moments are Eu's in our tests, it told rightly whether a magnet has a net moment or is an antiferromagnet in 40 of 65, gave a net moment to 25 of the 51 antiferromagnets, and gave moments to all 6 that have no magnetic order. Its competing phases and elements may have used any of our builds. Put on one zero, their energies agreed within 0.13 meV per atom in nine of ten, but about one magnetic run in fifty ended in another state."}, "notes": ["The moments are spins alone, and a site's is that within a sphere whose radius is about 0.4 of its atom's shortest bond.", "r²SCAN puts Eu's filled 4f levels too high, which narrows the gap of a compound of divalent Eu or closes it, and its volume can be 5% too small. It also binds trivalent Eu too weakly, by about 0.6 eV for each Eu atom beyond its usual error, in our test against measurement.", "Beside the open 4f shell of trivalent Ce, Eu or Yb, the gap in r²SCAN usually opens at the 4f levels, and was 4 to 8 times too narrow in our tests on five oxides."], "caution": "Some of these results are doubtful; see the notes after them.", "structure": {"cell": {"a": 9.204, "b": 6.937, "c": 9.204, "beta": 97.84}, "sites": [["Eu", "2a", 0, 0, -0.0009], ["Y", "2a", 0.1255, 0, 0.6238], ["Y", "2a", 0.5004, 0, 0.4996], ["Y", "2a", 0.6256, 0, 0.1256], ["P", "2a", 0.2522, 0, 0.2511], ["P", "2a", 0.3767, 0, 0.8728], ["P", "2a", 0.7485, 0, 0.748], ["P", "2a", 0.8743, 0, 0.3765], ["O", "2a", 0.2104, 0, 0.8792], ["O", "2a", 0.2441, 0, 0.4174], ["O", "2a", 0.3842, 0, 0.7066], ["O", "2a", 0.4187, 0, 0.2434], ["O", "2a", 0.708, 0, 0.384], ["O", "2a", 0.7399, 0, 0.9142], ["O", "2a", 0.8809, 0, 0.2101], ["O", "2a", 0.9146, 0, 0.7391], ["O", "4b", 0.1694, 0.3256, 0.6689], ["O", "4b", 0.1739, 0.1751, 0.1727], ["O", "4b", 0.4559, 0.1726, 0.9536], ["O", "4b", 0.4545, 0.3261, 0.4552]], "relaxed_in": "r²SCAN", "starting_structure": "a guess, made by putting other elements into another crystal's structure, and relaxing or resizing it with learned potentials"}, "values": {"magnetic_order": "antiferromagnetic", "kind_of_order_is_decided_in_this_method": true, "net_moment_μB_per_formula_unit": 0.0, "site_moments_μB": {"Eu": [5.92, -5.92]}, "list_of_orders": [{"order": "the ground state's order (spins opposed in half of the Eu–Eu pairs at 5.76 Å and none at 9.21 Å)", "energy_meV_per_magnetic_atom": -5.1}, {"order": "spins opposed in half of the Eu–Eu pairs at 5.76 Å and all at 9.21 Å", "energy_meV_per_magnetic_atom": -5.1}, {"order": "parallel spins", "energy_meV_per_magnetic_atom": 0}, {"order": "spins opposed in none of the Eu–Eu pairs at 5.76 Å and all at 9.21 Å", "energy_meV_per_magnetic_atom": 121}, {"order": "spins opposed in all of the Eu–Eu pairs at 5.76 Å and all at 9.21 Å", "energy_meV_per_magnetic_atom": 121}]}, "ground_state": {"method": "r²SCAN", "program": "dft", "energy_above_hull_meV_per_atom": 3}, "notes_on_the_results": {"notes": ["By their coarse meshes of k-points, the list's energies can be several meV off.", "Its Eu has a moment of about 6 μB, which marks it as trivalent, or nearly so. The real trivalent ion has no moment in its ground state, since its orbital moment, which is left out here, cancels its spin. r²SCAN also puts its one empty majority-spin 4f level at or just above the Fermi level, which closes any real gap or makes it far too narrow.", "Spins are opposed in half of the Eu–Eu pairs at 5.76 Å and in all at 6.94 Å. The spins form alternating (110) layers, 5.5 Å apart.", "This is the lowest state found from six collinear starts. The list's distances and energies, per Eu, are from rougher runs with fewer k-points, on the structure relaxed from parallel spins. With the two compared states relaxed and with the full k-points, this state lies 7.6 meV per Eu below parallel spins. The list leaves out further states, from +121 up.", "In its magnetic order, a distortion shifts atoms by up to 0.02 Å, which is averaged out in the structure that is given."]}}